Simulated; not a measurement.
{"formula": "CdSnAsP", "space_group": "Cc", "property": "second-order optical susceptibility", "method": {"name": "r²SCAN perturbation theory to third order, for the electrons at low frequency with the ions held, on the structure from r²SCAN+rVV10", "program": "The DFT code, with our own scripts for the figures over directions", "known_error": "The error of these figures isn't known, since our tests against measurement counted no such run."}, "notes": ["The response has local fields but no excitons, and keeps r²SCAN's own gap, which is about 0.4 eV on its k-mesh, though a mesh can miss the band edges.", "The values leave out spin–orbit coupling."], "caution": "Some of these results are doubtful; see the notes after them.", "values": {"powder_d_pm_per_V": null, "largest_d_with_pump_and_harmonic_polarised_alike_pm_per_V": null}, "structure": {"cell": {"a": 8.501, "b": 8.502, "c": 7.228, "beta": 125.65}, "sites": [["Cd", "4a", 0, 0.1354, 0], ["Sn", "4a", 0.0113, 0.3777, 0.5008], ["As", "4a", 0.1341, 0.1243, 0.7497], ["P", "4a", 0.1296, 0.3808, 0.2514]], "relaxed_in": "r²SCAN+rVV10", "starting_structure": "a calculated one from the Open Quantum Materials Database"}, "ground_state": {"method": "r²SCAN+rVV10", "program": "dft", "energy_above_hull_meV_per_atom": 2, "magnetic_order": "none"}, "notes_on_the_results": {"notes": ["This run failed a check, so its figures are only in these notes, as calculated, and aren't given as values. In r²SCAN+rVV10 the least direct gap is only 0.38 eV, under our limit of 0.7 eV, below which a response of third order depends strongly on the gap, and may not be converged.", "d = χ⁽²⁾/2 in pm/V, with x along a, y along b and z normal to both: d₃₁ = −235, d₃₂ = +230, d₁₁ = +61.6, d₁₃ = +25.1, d₁₂ = +16.9, d₃₃ = +12.7, and symmetry gives the rest.", "Kurtz and Perry's root mean square over orientations, as for a powder, is 200 pm/V. With the pump and its harmonic polarised alike, d reaches 323 pm/V, at θ = 56° from z and φ = 180° from x.", "The electrons' refractive index at low frequency is 3.476 for light polarised along b; 3.476 at θ = 84° from z and φ = 0° from x; 3.568 at θ = 6° from z and φ = 180° from x (x lies along a, and z is normal to a and b). Miller's ratio, the powder's d over the cube of the mean susceptibility of 11.3, is 0.139 pm/V. The run bounds its own numerical error at 0.49 pm/V in an entry of d.", "The remaining notes are on the crystal's structure and ground state.", "In r²SCAN+rVV10, a gap as narrow as this crystal's is often half the real one, or less."]}, "run_times": {"this_property": ["r²SCAN DFPT Raman tensors and χ⁽²⁾ with their ground state (8 atoms, 4×4×4 k-mesh, 441-point k-mesh for the density and further k-points of its own for the field's response): 20 min on 16 vCPUs (AMD EPYC)."]}}